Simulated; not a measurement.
{"formula": "Cu3NbSe4", "space_group": "P-43m", "property": "relaxed structure and ground state", "method": {"name": "OFR2", "program": "VASP 6.6.1", "in_general": "The crystal is relaxed with density functional theory in VASP, a plane-wave PAW code, using OFR2, a meta-GGA functional that takes the density's Laplacian in place of the orbitals' kinetic energy, with spin. DFT starts from a learned potential's guess (PET-MAD or PET-OMat) where that lies near the starting structure, and from the starting structure too where the guess goes far. A few collinear magnetic orders are tried wherever a moment survives, and the relaxation keeps the starting symmetry unless such an order lowers it. All this is at 0 K, for perfectly ordered crystals, without zero-point energy, spin–orbit coupling, a Hubbard U or long-range dispersion forces. VASP gives the energies, forces and stresses, and our own optimiser moves the atoms and the cell, with the stress corrected for the finite cutoff. In our tests 14 of 17 magnets with up to four atoms gave a result, for 4 to 38 core-hours each, and most larger ones hadn't after three hours on 16 CPUs. Its stress missed its energy's slope by enough to move the volumes of elemental H, Mn and Fe by 4 to 5%, and its forces on Zr were noisy by up to 0.08 eV/Å. Two elements that it doesn't take here converged in it to energies that seem too low by over 0.1 eV per atom, and a compound could do the same.", "caveats": ["In our tests this functional took one or more elements, which it isn't run on, to energies that seem too low by over 0.1 eV per atom. A compound could do the same."]}, "values": {"volume_Å3_per_atom": 21.96, "density_g_per_cm3": 5.67, "formation_energy_eV_per_atom": -0.543, "band_gap_eV": 1.43, "least_direct_gap_eV": 1.85, "magnetic_order": "none"}, "structure": {"cell": {"a": 5.601}, "sites": [["Cu", "3c", 0, 0.5, 0.5], ["Nb", "1b", 0.5, 0.5, 0.5], ["Se", "4e", 0.2478, 0.2478, 0.2478]], "relaxed_in": "OFR2", "starting_structure": "a calculated one from the Materials Project", "before_relaxation": {"space_group": "P-43m", "cell": {"a": 5.665}, "sites": [["Cu", "3c", 0, 0.5, 0.5], ["Nb", "1b", 0.5, 0.5, 0.5], ["Se", "4e", 0.2499, 0.2499, 0.2499]]}}, "notes_on_the_results": {"notes": ["Relaxed Cu₃NbSe₄: space group P-43m, 8 atoms in the primitive cell, 21.96 Å³ per atom, 5.67 g/cm³", "Neighbours: Cu has 4 Se at 2.43 Å and 2 Nb at 2.80 Å [CuSe₄ tetrahedron]. Nb has 4 Se at 2.45 Å and 6 Cu at 2.80 Å [NbSe₄ tetrahedron]. Se has 3 Cu at 2.43 Å and 1 Nb at 2.45 Å. The shortest Cu–Cu distance is 3.96 Å.", "Formation energy: −0.543 eV per atom, from fcc Cu (space group Fm-3m), bcc Nb (space group Im-3m) and trigonal Se (space group P3_121).", "Magnetism: no moments survive from a start with parallel spins.", "Band gap (OFR2): 1.43 eV, indirect, from R to X. The least direct gap is 1.85 eV, at X."]}, "run_times": {"this_calculation": ["VASP, OFR2 single point, 2 runs (8 atoms): 3.6 min (32 k-points, spin-polarised, light settings) and 9.1 min (108 k-points) on 4 vCPUs (AMD EPYC).", "The learned potential PET-OMat, finite-difference Hessian to precondition DFT's relaxation (8 atoms): 10 s on 4 vCPUs (AMD EPYC).", "VASP, OFR2 relaxation (8 atoms, 32 k-points, 3 steps): 9.4 min on 4 vCPUs (AMD EPYC).", "VASP, OFR2 single point with band energies (8 atoms, 54 k-points, bands at 66 k-points): 8.4 min on 4 vCPUs (AMD EPYC).", "Together these used 2.0 vCPU-hours."]}}